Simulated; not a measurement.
{"formula": "CaMg3Sn2", "space_group": "C2/m", "property": "optical response and colour of a metal", "method": {"name": "r²SCAN", "program": "dft", "known_error": "In our tests on 21 metals, its reflectance near 633 nm missed the measured one by 4 percentage points in the median, but by 19 to 28 in copper, TiN and AuAl₂, and in an earlier test by 38 in VN."}, "notes": ["The spectrum is that of independent particles, without local fields or spin–orbit coupling. The free electrons' damping isn't calculated, but taken as 0.1 eV. The transitions between bands are smeared by 0.1 eV, and their lifetimes, which would smooth peaks and dips, are left out.", "A reflectance is a flat surface's at normal incidence, and the colour is that of its mirror reflection in daylight. They and ε are means over polarisations. The film is free-standing and has that mean ε, and the sunlight is AM1.5G. The sphere is far smaller than the wavelength, and a value for a range is a mean over photon energy.", "The lowest plasmon is taken as the first energy at which ε₁ rises through zero with an ε₂ under 2, or under 5 if that zero is sharp. The strongest peak of energy loss can lie far higher. Over 8 eV ε₁ often grazes zero, so the plasmon can be many eV wide, and another zero could have counted. Its energy hasn't been tested against measurement."], "values": {"unscreened_plasma_energy_of_free_electrons_eV": 2.35, "least_unscreened_plasma_energy_over_polarisations_eV": 1.9, "polarisation_of_plasmon_and_onset": "in the direction in which the crystal conducts best", "lowest_plasmon_eV": 11.95, "interband_onset_eV": null, "reflectance_percent": {"450 nm": 62, "550 nm": 58, "633 nm": 56, "650 nm": 56}, "permittivity_at_633_nm": {"ε1": 11, "ε2": 28}, "interband_ε2": {"0.5 eV": 20, "0.75 eV": 21, "1 eV": 16, "1.25 eV": 20, "1.5 eV": 25, "2 eV": 29, "3 eV": 18, "5 eV": 4.0}, "colour_CIELAB": {"L*": 81, "a*": 0, "b*": -3, "C*": 3}, "sunlight_absorbed_by_an_opaque_piece_percent": 45, "daylight_through_a_10_nm_film_percent": 15, "width_of_hyperbolic_range_eV": 0.0, "absorption_of_a_small_sphere_in_water_um2_per_um3": {"400 to 700 nm": 10, "700 to 1350 nm": 3.2}, "mean_interband_ε2_from_800_to_2500_nm": 20}, "structure": {"cell": {"a": 18.003, "b": 4.577, "c": 8.73, "beta": 118.93}, "sites": [["Ca", "4i", 0.1378, 0, 0.2172], ["Mg", "4i", 0.0479, 0, 0.7023], ["Mg", "4i", 0.3149, 0, 0.088], ["Mg", "4i", 0.3987, 0, 0.4832], ["Sn", "4i", 0.2139, 0, 0.7065], ["Sn", "4i", 0.4895, 0, 0.153]], "relaxed_in": "r²SCAN", "starting_structure": "a calculated one from the Alexandria database"}, "ground_state": {"method": "r²SCAN", "program": "dft", "energy_above_hull_meV_per_atom": 105, "magnetic_order": "none"}, "notes_on_the_results": {"notes": ["The free electrons' plasma energy is 2.35 eV (2.7 at 6° from c, 2.4 along b and 1.9 nearly perpendicular to the bc plane). The plasmon is given for light polarised in the direction in which the crystal conducts best. That polarisation's ε₁ first rises through zero at 0.44 eV, but with an ε₂ of 41 that is too damped to count as a plasmon. The lowest zero that is sharp, or has little loss, is the plasmon at 11.95 eV.", "Up to 8 eV, the mean ε₂ of the transitions between bands has a local peak of 30 at 2.1 eV. For light polarised in the direction in which the crystal conducts best, the ε₂ of the transitions between bands is already over 1 at 0.3 eV, the lowest energy that is looked at, so no onset is given. A clear window, in which it stays under 1 just above the plasmon, is looked for only where the plasmon lies under 5 eV.", "At 633 nm, depending on the polarisation, the reflectance runs from 53 to 61%, a contrast of 8 points.", "The absorption of a small sphere of it in water has no strong, clear peak between 0.5 and 5 eV, but rises to 108 μm² per μm³ by 5 eV. The sphere's plasmon needs ε₁ near −3.5 and a small ε₂.", "From 1.98 eV to 2.60 eV, ε₁ is negative for one polarisation and positive for another, and that is the widest of several such stretches. But to count as hyperbolic it has to be larger in size than ε₂ in both, and no such range is 0.05 eV wide. Within that stretch it comes nearest at 2.33 eV, where ε is −5.5 + 27i at 15° from c and 4.9 + 25i at 14° from a."]}, "run_times": {"this_property": ["r²SCAN single point with independent-particle optics (12 atoms, 200 k-points, 100-point k-mesh for the optics, 166 bands, k·p interpolation between the k-points): 62 s on 16 vCPUs (Intel Xeon)."]}}